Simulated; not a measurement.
{"formula": "Ti12CuSn3", "space_group": "Pmmm", "property": "altermagnetism and spin splitting", "method": {"name": "r²SCAN", "program": "dft", "known_error": "Its classing of a given order agreed with a second analysis for all 137 antiferromagnets in our tests, so it is as sure as the calculated order and structure."}, "notes": ["The values leave out spin–orbit coupling.", "The remaining notes are on the crystal's structure and ground state.", "r²SCAN can give a metal moments that are too large, or that the real one lacks, and can choose the wrong order."], "caution": "The crystal's structure or ground state is in some doubt; see the notes after the results.", "structure": {"cell": {"a": 5.178, "b": 5.197, "c": 10.345}, "sites": [["Ti", "2i", 0.2591, 0, 0], ["Ti", "2j", 0.2485, 0, 0.5], ["Ti", "2r", 0, 0.5, 0.1168], ["Ti", "2r", 0, 0.5, 0.3716], ["Ti", "4v", 0.5, 0.2567, 0.2388], ["Cu", "1f", 0.5, 0.5, 0], ["Sn", "1h", 0.5, 0.5, 0.5], ["Sn", "2q", 0, 0, 0.2499]], "relaxed_in": "r²SCAN", "starting_structure": "a calculated one from the Alexandria database"}, "values": {"is_altermagnet": false, "largest_spin_moment_within_a_sphere_μB": 0.79}, "ground_state": {"method": "r²SCAN", "program": "dft", "energy_above_hull_meV_per_atom": 35, "magnetic_order": "antiferromagnetic", "kind_of_order_is_decided_in_this_method": false}, "notes_on_the_results": {"notes": ["In the calculated order, spins are parallel out to 2.53 Å, and opposed in all of the Ti4–Ti4 pairs at 2.66 Å and in all of the Ti5–Ti5 pairs at 2.67 Å. That leaves out the Ti atoms with smaller moments. An element's sites are numbered as they come in the structure. The real crystal's pattern can be another.", "It isn't an altermagnet, since a translation takes one spin's atoms to the other's, which makes the two spins' bands the same at every k-point. None of the orders that were searched is one.", "The remaining notes are on the crystal's structure and ground state.", "The magnetic order is undecided, since the lowest states are too close to rank with confidence."]}}